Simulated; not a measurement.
{"material": "amorphous Si₄O₅N₂", "defect": "interstitial Li", "method": "These results are calculated by density functional theory, in the hybrid HSE06 unless a key names another functional. The film is modelled by 6 periodic cells, with no surface, which were chosen from 32 for a low energy, a wide gap and few dangling bonds. First learned NEP potentials quenched them from the melt at about 4 K/ps and a chosen density, with springs against gas molecules, and the learned PET-MAD-S 1.6 annealed those. r²SCAN then aged each by keeping whichever of over 100 local disturbances lowered it, and r²SCAN+rVV10 relaxed it to zero stress. Plain r²SCAN then relaxed its atoms once more. Each site is a random hollow of a cell. The film only relaxes about the defect, and isn't melted or annealed with it, so an impurity that was there during growth may be bonded otherwise. The search can move the defect by a bond or more, and to another place at each charge. Our plane-wave PAW DFT code relaxed each charge at fixed volume and spin, first in r²SCAN (500 eV) from distorted starts and from the neighbouring charges' structures, and then in HSE06 (450 eV) from the best of those, at the k-point (¼, ¼, ¼), with Γ too for the band edges. Spin–orbit coupling and zero-point motion are left out. Charged cells have Kumagai and Oba's correction, and vertical levels that of Gake et al., both in our own code, with the film's dielectric constants from perturbation theory in r²SCAN, at Γ in one to three of its cells.", "known_error": "In our tests, mostly on vacancies, H and main-group guests in oxides and nitrides, a site's thermodynamic level in HSE06 moved by 0.05 eV in VASP at the same structures (root mean square), by 0.2 in a cell four times as large, and by 0.2 with 60% more starts, which moved a mean of six sites by 0.1. Most hardly moved, and a few by 1 eV or more. Those starts moved HSE06's vertical levels by 0.4 eV, and formation energies in both HSE06 and r²SCAN by 0.2, apart from two sites in Si₃N₄. Where we compared them, HSE06's gaps of such cells lay from about 1.5 eV under measured ones (SiO₂ and AlN) to about 1 over (Nb₂O₅), so whether a level near an edge is in a real film's gap isn't settled.", "check_against_measurements": "We found no measured level of an identified defect in an amorphous nitride. In HSE06, eleven vertical levels in amorphous oxides were 0.9 eV from measured absorption, photoemission and detrapping energies (root mean square), which misses our bar of 0.6, though an absorption also has the attraction that these leave out. The error in a change was 1.2 eV, against 2.1 for predicting none. HSE06's thermodynamic levels in two silicate glasses failed against redox potentials in melts: under 80% of pairs were in order, and changes were worse than predicting none. A melt compensates each charge and these cells don't, and the errors follow the defect's charge, by about 1 eV for each unit.", "warnings": ["Some of these results are doubtful; see the notes after them."], "definitions": "A level is the Fermi level at which two relaxed charges are equal in energy, whatever barrier lies between them. A vertical level keeps the atoms of its first charge, and has no attraction between electron and hole. Each method's edges are its own highest filled and lowest empty levels of the same cell with nothing added. They can be tail states, and they and the film's own traps can lie on the miscoordinated atoms that a fast quench leaves. U is the level at which a charge gains an electron less that at which it loses one. It is given only at sites where every carrier is on or beside the defect, and the spin on the Li changes in both steps with no bond between anions made or broken, so its mean needn't be the difference of the mean levels. A carrier counts as spread if under about half of it lies in a sphere of 15 atoms' volume. So small a cell can't hold a shallow, hydrogen-like state. A state with no unpaired electron is spin-restricted. Each method has its own state of each charge, which is the lowest that it found, except that one with a spread carrier has to be 0.7 eV lower to count, and one with a carrier trapped elsewhere 0.5 eV. Charges that weren't tried can be lower, as the film itself can trap further carriers. A bond is any contact within 0.45 Å of the covalent radii's sum that no third atom bridges at over 80°. Formation energies have the Fermi level at the method's own valence edge, and exchange atoms with bcc Li. They leave out what the glass itself gained, where undoing the defect shows a gain. If the Li held all the change, its formal valence would be the charge.", "charges_tried": ["+1", "0"], "sites": 6, "levels": [{"charges": "+1/0", "above_valence_edge_in_hse06_ev": {"mean": 4.0, "standard_deviation": 0.91, "sites": 6}, "below_conduction_edge_in_hse06_ev": {"mean": 1.46, "standard_deviation": 0.61, "sites": 6}, "above_valence_edge_by_site_in_hse06_ev": [5.35, 3.61, 2.82, 4.72, 3.52, 3.96], "above_valence_edge_where_all_carriers_are_on_or_beside_the_defect_in_hse06_ev": {"mean": 4.16, "standard_deviation": 1.03, "sites": 3}, "above_valence_edge_in_r2scan_ev": {"mean": 3.24, "standard_deviation": 0.94, "sites": 6}, "notes_on_hse06": ["At 3 of the 6 sites a carrier lies mainly on the film's atoms beyond the defect's first neighbours at charge 0, in a trap that the film has anyway or that the defect made.", "At 2 of the 6 sites the spin changes on the atoms beside the Li, and hardly on the Li itself."]}], "vertical_levels": [{"from_charge": "0", "to_charge": "+1", "above_valence_edge_in_hse06_ev": {"mean": 1.31, "standard_deviation": 1.02, "sites": 3}, "below_conduction_edge_in_hse06_ev": {"mean": 4.14, "standard_deviation": 0.67, "sites": 3}, "above_valence_edge_by_site_in_hse06_ev": [2.45, 0.5, null, null, 0.99, null], "notes_on_hse06": ["At 3 of the 6 sites there is no value, as a carrier lay away from the defect, the orbital nearest the gap wasn't the defect's, the changed state wasn't found on it, or a calculation failed. The mean leaves such sites out."]}], "states_in_hse06": [{"charge": "+1", "sites_where_it_is_the_lowest_of_the_charges_tried_somewhere_in_the_gap": 6, "sites_by_unpaired_electrons": {"0": 6}, "bonds_of_the_added_Li": {"O": {"mean_number": 2.8, "mean_length_angstrom": 2.05}, "N": {"mean_number": 0.3, "mean_length_angstrom": 2.13}}, "formation_energy_in_r2scan_ev": {"mean": -3.26, "standard_deviation": 0.54, "sites": 6}}, {"charge": "0", "sites_by_where_its_carriers_lie": {"on or beside the defect": 3, "some trapped elsewhere in the film": 3}, "sites_where_it_is_the_lowest_of_the_charges_tried_somewhere_in_the_gap": 6, "sites_by_unpaired_electrons": {"1": 6}, "sites_by_element_with_most_spin": {"Si": 6}, "the_guests_spin_and_bonds_are_of": "the 3 of these sites with no carrier elsewhere", "spin_on_the_added_Li_where_the_state_has_unpaired_electrons": {"mean": 0.08, "standard_deviation": 0.13, "sites": 3}, "bonds_of_the_added_Li": {"O": {"mean_number": 2.0, "mean_length_angstrom": 2.03}, "N": {"mean_number": 0.7, "mean_length_angstrom": 2.07}}, "formation_energy_in_r2scan_ev": {"mean": -0.01, "standard_deviation": 0.52, "sites": 6}}], "film": {"cells": 6, "atoms_in_a_cell": {"N": 20, "O": 50, "Si": 40}, "atoms_of_all_its_cells_by_number_of_bonds_in_r2scan": {"N": {"2": 3, "3": 117}, "O": {"2": 298, "3": 2}, "Si": {"3": 1, "4": 239}}, "density_in_r2scan_rvv10_g_per_cm3": 2.5, "static_dielectric_constant_in_r2scan": 4.69, "electronic_dielectric_constant_in_r2scan": 2.55, "gap_in_hse06_ev": 5.45, "gap_in_r2scan_ev": 4.48, "cells_found_to_trap_one_hole_stably_with_nothing_added_in_hse06": "6 of 6", "level_of_that_hole_above_valence_edge_in_hse06_ev": {"mean": 0.21, "standard_deviation": 0.18, "sites": 6}, "cells_found_to_trap_one_electron_stably_with_nothing_added_in_hse06": "6 of 6", "level_of_that_electron_above_valence_edge_in_hse06_ev": {"mean": 4.62, "standard_deviation": 0.86, "sites": 6}}, "notes_on_the_results": {"warnings": ["HSE06 often shares a hole between two O in silica, as at five of our six sites of Al there, where spin resonance finds it on one."]}, "run_times": ["a batch of r²SCAN relaxations in our DFT code, 56 runs (110 to 111 atoms): 12 to 832 s each on 16 vCPUs (AMD EPYC).", "a batch of r²SCAN single points in our DFT code, 6 runs (110 atoms): 8 to 16 s each on 16 vCPUs (AMD EPYC).", "a batch of HSE06 relaxations in our DFT code, 25 runs (110 to 111 atoms): 58 to 973 s each on 16 vCPUs (AMD EPYC).", "a batch of HSE06 single points in our DFT code, 9 runs (110 to 111 atoms): 26 to 92 s each on 16 vCPUs (AMD EPYC)."]}